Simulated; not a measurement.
{"formula": "NaPtUS3", "space_group": "Cmcm", "property": "Bader charges", "method": {"name": "r²SCAN, with Bader's analysis of the density", "program": "our DFT code", "known_error": "In our tests on over 100 crystals, our DFT code's and VASP's mean charges of an element differed by 0.01 e in the median, and by about 0.3 e at most, in perchlorates, where our DFT code's match a calculation with all the electrons."}, "notes": ["A Bader charge is not an oxidation state: in a salt it's usually smaller, and in an alloy it also counts how the atoms share the space.", "Our own script averages the atoms' charges, and gives any maximum of the density on a bond between two like atoms of a non-metal or metalloid to those atoms.", "The values leave out spin–orbit coupling.", "The remaining notes are on the crystal's structure and ground state.", "A partly filled 5f shell has several states in r²SCAN, and a calculation can end in one that is up to 0.1 eV per atom above the lowest, with another gap and another ranking of the magnetic orders.", "The ground state's moments on uranium are the spins alone, without the orbital moments that spin–orbit coupling brings. The real moments on uranium, and their order, may be quite different, or they may vanish.", "r²SCAN puts the filled 5f levels of uranium too high and the empty ones too low, so the real gap may be much wider than r²SCAN's.", "The ground state's two gaps alone don't show whether spin–orbit coupling has inverted the bands.", "With spin–orbit coupling a gap in r²SCAN is usually too narrow, unless the bands are inverted, so it needn't be nearer the real one than the gap without.", "r²SCAN can choose the wrong magnetic order, or give one to a crystal that really has none."], "values": {"mean_charges_e": {"Na": 0.88, "Pt": -0.24, "U": 2.07, "S": -0.9}, "mean_basin_volumes_Å3": {"Na": 10.2, "Pt": 23.0, "U": 18.4, "S": 26.3}}, "structure": {"cell": {"a": 3.989, "b": 12.796, "c": 10.216}, "sites": [["Na", "4c", 0, 0.2608, 0.25], ["Pt", "4c", 0, 0.5678, 0.25], ["U", "4a", 0, 0, 0], ["S", "4c", 0, 0.9404, 0.25], ["S", "8f", 0, 0.3638, 0.5403]], "relaxed_in": "r²SCAN", "starting_structure": "a calculated one from the Alexandria database"}, "ground_state": {"method": "r²SCAN", "program": "our DFT code", "energy_above_hull_meV_per_atom": 120, "magnetic_order": "antiferromagnetic"}, "run_times": {"this_property": ["Our DFT code, r²SCAN single point with Bader charges (24 atoms, 240 k-points, spin-polarised): 8.4 min on 32 vCPUs (Intel Xeon)."]}}